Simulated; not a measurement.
{"formula": "Ba2La2Cu2Fe2O11", "space_group": "P4mm", "property": "band gap", "method": {"name": "HSE06, without phonons or spin–orbit coupling", "program": "dft", "known_error": "In our tests HSE06 and r²SCAN disagreed on which magnets are half-metals, as on Co₂MnSi and Co₂FeSi, and we have no test of one spin's gap against measurement."}, "notes": ["HSE06 exaggerates a metal's splitting of the spins, and can make a half-metal of one that really has no such gap, or no moments.", "The calculation keeps the crystal's symmetry, so it could miss a gap that needs orbitals or charges to order, or atoms to pair.", "The remaining notes are on the crystal's structure and ground state.", "r²SCAN binds monovalent Cu in oxides too weakly against divalent Cu and the metal, by about 0.1 eV for each Cu atom in our test against measurement. So it makes Cu₂O unstable against CuO and Cu, though the real one is stable.", "r²SCAN+U can choose the wrong magnetic order, or give one to a crystal that really has none."], "caution": "The crystal's structure or ground state is in some doubt; see the notes after the results.", "values": {"band_gap_eV": 0.0, "gap_of_one_spin_eV": 2.4, "sizes_of_the_largest_moments_within_atomic_spheres_μB": {"Fe": 3.83, "Cu": 0.91, "O": 0.11}}, "structure": {"cell": {"a": 5.555, "c": 7.856}, "sites": [["Ba", "2c", 0.5, 0, 0], ["La", "2c", 0.5, 0, 0.4941], ["Cu", "1a", 0, 0, 0.7534], ["Cu", "1b", 0.5, 0.5, 0.2609], ["Fe", "1a", 0, 0, 0.2489], ["Fe", "1b", 0.5, 0.5, 0.7283], ["O", "1a", 0, 0, 0.004], ["O", "1a", 0, 0, 0.5041], ["O", "1b", 0.5, 0.5, 0.5002], ["O", "4d", 0.2533, 0.2533, 0.265], ["O", "4d", 0.2607, 0.2607, 0.7453]], "relaxed_in": "r²SCAN+U (U = 2.5 eV on Fe)", "starting_structure": "a calculated one from the Alexandria database"}, "ground_state": {"method": "r²SCAN+U", "program": "dft", "energy_above_hull_meV_per_atom": 84, "band_gap_eV": 0.0, "magnetic_order": "ferrimagnetic"}, "notes_on_the_results": {"notes": ["The valence and conduction bands overlap, by at least 0.67 eV.", "It is a half-metal in HSE06: the minority spin has a gap of 2.40 eV, with the Fermi level about 0.9 eV above the gap's lower edge.", "In r²SCAN+U it isn't a half-metal.", "The remaining notes are on the crystal's structure and ground state.", "The crystal comes out as a metal with its U, which suits insulators: a U favours moments, and an order of charges or orbitals that would open a gap can be missed."]}, "run_times": {"this_property": ["HSE06 single point with band energies, 2 runs (19 atoms, 64 k-points, bands at 6 k-points, spin-polarised): 2.0 to 2.3 min each on 16 vCPUs (AMD EPYC).", "PBEsol+U single point, 6 runs (19 atoms, 18 k-points, spin-polarised): 11 to 20 s each on 4 vCPUs (AMD EPYC), summing to 1.7 min.", "PBEsol+U search for the lowest filling of the orbitals (19 atoms, 18 k-points, spin-polarised, light settings): 25 s on 4 vCPUs (AMD EPYC).", "Together these used 77 vCPU-minutes."]}}